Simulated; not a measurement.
{"formula": "SrAu2ZnGe", "space_group": "Imm2", "property": "optical response and colour of a metal", "method": {"name": "r²SCAN", "program": "dft", "known_error": "In our tests on 21 metals, its reflectance near 633 nm missed the measured one by 4 percentage points in the median, but by 19 to 28 in copper, TiN and AuAl₂, and in an earlier test by 38 in VN."}, "notes": ["The spectrum is that of independent particles, without local fields or spin–orbit coupling. The free electrons' damping isn't calculated, but taken as 0.1 eV. The transitions between bands are smeared by 0.1 eV, and their lifetimes, which would smooth peaks and dips, are left out.", "A reflectance is a flat surface's at normal incidence, and the colour is that of its mirror reflection in daylight. They and ε are means over polarisations. The film is free-standing and has that mean ε, and the sunlight is AM1.5G. The sphere is far smaller than the wavelength, and a value for a range is a mean over photon energy.", "r²SCAN puts the filled d bands of Au too high, so any transitions from them begin too low, in a true metal by some tenths of an eV.", "The lowest plasmon is taken as the first energy at which ε₁ rises through zero with an ε₂ under 2, or under 5 if that zero is sharp. The strongest peak of energy loss can lie far higher. Over 8 eV ε₁ often grazes zero, so the plasmon can be many eV wide, and another zero could have counted. Its energy hasn't been tested against measurement."], "values": {"unscreened_plasma_energy_of_free_electrons_eV": 4.95, "least_unscreened_plasma_energy_over_polarisations_eV": 4.25, "polarisation_of_plasmon_and_onset": "along c", "lowest_plasmon_eV": 11.45, "interband_onset_eV": null, "reflectance_percent": {"450 nm": 62, "550 nm": 65, "633 nm": 59, "650 nm": 58}, "permittivity_at_633_nm": {"ε1": 1.6, "ε2": 26}, "interband_ε2": {"0.5 eV": 10, "0.75 eV": 25, "1 eV": 16, "1.25 eV": 16, "1.5 eV": 25, "2 eV": 26, "3 eV": 10, "5 eV": 5.0}, "colour_CIELAB": {"L*": 84, "a*": -4, "b*": 2, "C*": 4}, "sunlight_absorbed_by_an_opaque_piece_percent": 41, "daylight_through_a_10_nm_film_percent": 19, "width_of_hyperbolic_range_eV": 0.0, "absorption_of_a_small_sphere_in_water_um2_per_um3": {"400 to 700 nm": 17, "700 to 1350 nm": 5.2}, "mean_interband_ε2_from_800_to_2500_nm": 19}, "structure": {"cell": {"a": 4.444, "b": 4.506, "c": 10.737}, "sites": [["Sr", "2a", 0, 0, 0], ["Au", "2a", 0, 0, 0.3932], ["Au", "2b", 0, 0.5, 0.7338], ["Zn", "2b", 0, 0.5, 0.2546], ["Ge", "2a", 0, 0, 0.629]], "relaxed_in": "r²SCAN", "starting_structure": "a calculated one from the Alexandria database"}, "ground_state": {"method": "r²SCAN", "program": "dft", "energy_above_hull_meV_per_atom": 46, "magnetic_order": "none"}, "notes_on_the_results": {"notes": ["The free electrons' plasma energy is 4.95 eV (4.2 along a, 5.1 along b and 5.4 along c). The plasmon is given for light polarised along c, where the crystal conducts best. That polarisation's ε₁ first rises through zero at 4.09 eV, but with an ε₂ of 4.5 that is too damped to count as a plasmon. With such a loss a zero counts only if its width is under a fifth of its energy, and this one's width is 1.27 eV. The lowest zero that is sharp, or has little loss, is the plasmon at 11.45 eV.", "Up to 8 eV, the mean ε₂ of the transitions between bands has local peaks of 25 at 0.8 eV and 26 at 2.0 eV. For light polarised along c, the ε₂ of the transitions between bands is already over 1 at 0.3 eV, the lowest energy that is looked at, so no onset is given. A clear window, in which it stays under 1 just above the plasmon, is looked for only where the plasmon lies under 5 eV.", "At 633 nm, by axis, ε is 14 + 26i along a, 0.90 + 28i along b and −9.9 + 24i along c. Depending on the polarisation, it reflects 53% along a, 58% along b and 65% along c, a contrast of 12 points.", "The absorption of a small sphere of it in water has no strong, clear peak between 0.5 and 5 eV, but rises to 89 μm² per μm³ by 5 eV. The sphere's plasmon needs ε₁ near −3.5 and a small ε₂.", "From 0.92 eV to 2.19 eV, ε₁ is negative for one polarisation and positive for another, and that is the widest of several such stretches. But to count as hyperbolic it has to be larger in size than ε₂ in both, and no such range is 0.05 eV wide. Within that stretch it comes nearest at 1.11 eV, where ε is 8.2 + 9.6i along a, 7.8 + 18i along b and −20 + 23i along c."]}, "run_times": {"this_property": ["r²SCAN single point with independent-particle optics (5 atoms, 576 k-points, 76 bands, k·p interpolation between the k-points): 63 s on 4 vCPUs (AMD EPYC)."]}}